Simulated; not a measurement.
{"formula": "V2MnIr2CuAl2", "space_group": "P-4m2", "property": "magnetocrystalline anisotropy and orbital moments", "method": {"name": "r²SCAN with spin–orbit coupling, in the projected form, by second variation, summed by tetrahedra", "program": "dft", "known_error": "On 20 ferromagnetic metals in our tests, given their measured structures and orders, it had the measured easy direction for 16 and the anisotropy constant within a factor of two for 10, but another order can reverse its sign. r²SCAN has no unique form for spins that can tilt. On 60 random magnets with small cells, in the DFT code but with smearing, older PAW data and coarser k-meshes, the spin–orbit part in its multicollinear form, which we trust less, differed from the projected form's by a median of 21%, and had the other sign for 6. In the projected form, second variation came within 10% of self-consistent runs for 56 of the 58 of those that had both."}, "notes": ["In the calculated order, spins are opposed in all of the Mn–Mn pairs at 4.24 Å and in none at 5.97 Å. The real crystal's pattern can be another.", "With so heavy an element, second variation can be a third off a self-consistent result.", "The anisotropy is for 0 K, and includes the dipolar energy. We haven't tested the orbital moments against measurements.", "An element's sites are numbered as they come in the structure.", "The remaining notes are on the crystal's structure and ground state.", "r²SCAN can give a metal moments that are too large, or that the real one lacks, and can choose the wrong order."], "structure": {"cell": {"a": 4.236, "c": 5.968}, "sites": [["V", "2g", 0, 0.5, 0.2452], ["Mn", "1a", 0, 0, 0], ["Ir", "1b", 0.5, 0.5, 0], ["Ir", "1d", 0, 0, 0.5], ["Cu", "1c", 0.5, 0.5, 0.5], ["Al", "2g", 0, 0.5, 0.7424]], "relaxed_in": "r²SCAN", "starting_structure": "a calculated one from the Open Quantum Materials Database"}, "values": {"anisotropy_constant_MJ_per_m3": 1.28, "anisotropy_energy_meV_per_magnetic_atom": 0.86, "easy_axis": "c", "direction_is_clear_of_the_k_point_error": true, "orbital_moments_μB": {"spins along c": {"Mn": 0.03, "Ir2": 0.006}, "spins along a": {"Mn": 0.022, "Ir2": 0.013}}}, "ground_state": {"method": "r²SCAN", "program": "dft", "energy_above_hull_meV_per_atom": 88, "magnetic_order": "antiferromagnetic"}, "notes_on_the_results": {"notes": ["Spin–orbit coupling is added to the collinear state by second variation. In r²SCAN the spin moments within atomic spheres are Mn ±3.24, Ir2 ±0.11 μB.", "The easy axis is c. Spins at right angles to it, along a, cost 0.86 meV per magnetic atom more, so K = 1.28 MJ/m³, to within about 0.07 from the k-points and how they are summed.", "In meV per magnetic atom, the energy along a less that along c is made of +0.81 from spin–orbit coupling in second variation with smearing, +0.03 from removing the smearing and +0.02 from the dipolar fields between the atoms (without a sample's shape). Half the change in each element's spin–orbit energy is V +0.04, Mn +0.03, Ir +0.76, Cu +0.00, Al +0.00. That splits what two elements cause together equally between them, and would add up to the first part if second order were exact.", "Orbital moments are means over a site's atoms, projected on orthogonalised (Löwdin) atomic orbitals, in second variation, and positive where parallel to the atom's spin.", "The dipolar part is summed over the spin density of the run without spin–orbit coupling. It leaves out each atom's field on itself, taking an atom to be all the points that lie nearest to it.", "In its projected form, r²SCAN sees the spin density only along the direction that is being tested, so a tilt of the spins away from that direction has no exchange field.", "The finest k-mesh has 2,000 points. The directions' energies are summed on it by tetrahedra, which have no smearing but converge more slowly with the k-mesh. The density, the spin and orbital moments and the elements' shares have a Gaussian smearing of 0.1 eV. The PAW data and the cutoff, of 627 eV, are the defaults of the DFT code."]}, "run_times": {"this_property": ["r²SCAN single point (16 atoms, 250 k-points, spin-polarised): 64 s on 8 vCPUs (Intel Xeon).", "NumPy and SciPy, dipolar sum over the spin density: 12 s on 8 vCPUs (Intel Xeon).", "r²SCAN single point with force-theorem magnetic anisotropy, continued from the converged state (16 atoms, 250 k-points, 2,000-point k-mesh for the non-self-consistent bands, spin-polarised): 13 min on 8 vCPUs (Intel Xeon).", "Together these used 1.8 vCPU-hours."]}}